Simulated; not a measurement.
{"formula": "Cu3ZnCr8Se16", "space_group": "R3m", "property": "phonon spectrum", "method": {"name": "harmonic phonons by finite displacements in r²SCAN", "program": "The DFT code for the forces and phonopy 4.13 for the interpolation, with our own scripts for the force constants and sums", "known_error": "In our tests on crystals that r²SCAN makes magnetic metals, the highest optical frequency at Γ, without any longitudinal shift, was typically 4% from the measured one and at worst 19% (12 crystals), but it gave a stable ferromagnet (hcp Co) a large imaginary mode in two programs."}, "notes": ["The force constants are from frozen waves at 4 distinct wavevectors, on a superlattice that is at least 14 Å across. The softest waves were calculated again with more k-points.", "The electrons are smeared by 0.15 eV, which weakens any anomaly that comes from the Fermi surface.", "The sums over the modes are given whether or not the crystal survives to each temperature, and leave out anharmonicity, thermal expansion, the electrons' part and the spins' part.", "But for a few atoms, the crystal's cell is nearly 2 copies of a smaller one.", "The smaller cell's bands and phonon branches are folded into this one's zone, so a gap may be direct, or a state or mode lie at Γ, only by that folding.", "The k-points can move a metal's low modes far: in our tests a denser mesh raised one by half in one metal, and made a large imaginary one real in another.", "An instability that the Fermi surface causes between the calculated wavevectors could be missed, as could a weak one to a uniform strain.", "The Debye temperature is that of a Debye spectrum with the same mean frequency, and can lie far from the usual one, which rests on the sound waves.", "The dispersion's lines are in the reciprocal axes of the conventional cell, and run from Γ up to the wave that doubles the primitive cell. A point with * is interpolated, which is least sure for the lowest branches, and can make a real mode imaginary.", "Wavevectors q are in the reciprocal axes of the conventional cell.", "The remaining notes are on the crystal's structure and ground state.", "Without a U, r²SCAN can turn an insulating sulfide or selenide with moments into a metal, as r²SCAN did GaV₄S₈ in our tests, though most such metals had no gap in HSE06 either.", "r²SCAN can give a metal moments that are too large, or that the real one lacks, and can choose the wrong order."], "structure": {"cell": {"a": 7.37, "c": 36.041}, "sites": [["Cu", "3a", 0, 0, 0], ["Cu", "3a", 0, 0, 0.1249], ["Cu", "3a", 0, 0, 0.5], ["Zn", "3a", 0, 0, 0.6249], ["Cr", "3a", 0, 0, 0.3134], ["Cr", "3a", 0, 0, 0.8121], ["Cr", "9b", 0.1654, 0.8346, 0.8949], ["Cr", "9b", 0.1657, 0.8343, 0.3964], ["Se", "3a", 0, 0, 0.1907], ["Se", "3a", 0, 0, 0.4341], ["Se", "3a", 0, 0, 0.6924], ["Se", "3a", 0, 0, 0.9336], ["Se", "9b", 0.1542, 0.8458, 0.269], ["Se", "9b", 0.1574, 0.8426, 0.7696], ["Se", "9b", 0.1762, 0.8238, 0.0223], ["Se", "9b", 0.1763, 0.8237, 0.5215]], "relaxed_in": "r²SCAN", "starting_structure": "a calculated one from the Materials Project"}, "values": {"has_imaginary_modes": false, "highest_frequency_cm-1": 283, "optical_frequencies_at_gamma_cm-1": [53, 53, 72, 72, 90, 93, 93, 95, 96, 96, 99, 99, 99, 106, 110, 110, 110, 112, 118, 124, 125, 125, 136, 136, 143, 143, 143, 144, 144, 145, 145, 148, 148, 150, 150, 151, 168, 168, 174, 175, 175, 177, 189, 189, 190, 196, 196, 200, 202, 204, 204, 214, 215, 221, 221, 222, 222, 222, 226, 226, 228, 228, 228, 231, 231, 242, 242, 242, 243, 243, 247, 247, 261, 261, 263, 268, 274, 275, 275, 277, 283], "frequencies_at_zone_boundary_cm-1": {"q = (0, 0, 3/2)": [31, 31, 31, 31, 63, 63, 88, 88, 89, 89, 94, 94, 94, 95, 96, 96, 99, 100, 111, 113, 114, 114, 115, 115, 140, 140, 141, 141, 146, 146, 146, 146, 146, 148, 148, 149, 150, 150, 161, 161, 171, 171, 172, 172, 182, 185, 189, 189, 195, 195, 199, 201, 206, 206, 213, 216, 216, 216, 222, 224, 224, 224, 225, 225, 231, 231, 231, 232, 237, 237, 244, 244, 246, 246, 246, 257, 266, 266, 270, 272, 272, 272, 278, 281], "q = (0, 1/2, 1)": [53, 53, 63, 64, 73, 73, 73, 73, 90, 92, 92, 100, 100, 101, 101, 106, 112, 118, 118, 118, 121, 121, 124, 124, 126, 126, 127, 136, 136, 143, 143, 146, 146, 147, 147, 147, 148, 151, 151, 151, 167, 168, 168, 168, 176, 183, 185, 191, 193, 193, 197, 201, 201, 203, 207, 213, 214, 218, 222, 225, 226, 226, 226, 228, 235, 236, 238, 239, 241, 242, 244, 252, 252, 253, 254, 257, 258, 261, 261, 263, 267, 268, 270, 277], "q = (1/2, 0, 1/2)": [56, 56, 62, 62, 76, 77, 78, 79, 89, 92, 95, 96, 98, 99, 99, 100, 105, 107, 112, 113, 120, 121, 122, 123, 134, 134, 135, 136, 141, 143, 145, 146, 147, 147, 148, 149, 150, 151, 152, 153, 161, 164, 167, 167, 178, 182, 188, 193, 193, 194, 195, 198, 201, 203, 206, 214, 216, 218, 223, 224, 226, 226, 228, 228, 235, 236, 239, 239, 240, 243, 245, 247, 249, 250, 257, 260, 260, 261, 262, 265, 268, 269, 270, 274]}, "dispersion_cm-1": {"(ζ, 0, 0)": {"ζ = 0": [0, 0, 0, 53, 53, 72, 72, 90, 93, 93, 95, 96, 96, 99, 99, 99, 106, 110, 110, 110, 112, 118, 124, 125, 125, 136, 136, 143, 143, 143, 144, 144, 145, 145, 148, 148, 150, 150, 151, 168, 168, 174, 175, 175, 177, 189, 189, 190, 196, 196, 200, 202, 204, 204, 214, 215, 221, 221, 222, 222, 222, 226, 226, 228, 228, 228, 231, 231, 242, 242, 242, 243, 243, 247, 247, 261, 261, 263, 268, 274, 275, 275, 277, 283], "ζ = 3/4*": [37, 37, 51, 54, 69, 76, 86, 89, 90, 90, 93, 96, 96, 97, 99, 100, 102, 104, 104, 105, 111, 116, 116, 131, 132, 133, 144, 144, 145, 145, 146, 146, 147, 147, 148, 148, 148, 151, 154, 159, 164, 169, 169, 170, 180, 183, 189, 190, 193, 196, 197, 200, 202, 205, 210, 214, 216, 218, 223, 225, 225, 226, 227, 229, 232, 232, 234, 235, 239, 242, 242, 243, 248, 248, 253, 259, 260, 264, 268, 269, 270, 272, 274, 278], "ζ = 3/2": [53, 53, 63, 64, 73, 73, 73, 73, 90, 92, 92, 100, 100, 101, 101, 106, 112, 118, 118, 118, 121, 121, 124, 124, 126, 126, 127, 136, 136, 143, 143, 146, 146, 147, 147, 147, 148, 151, 151, 151, 167, 168, 168, 168, 176, 183, 185, 191, 193, 193, 197, 201, 201, 203, 207, 213, 214, 218, 222, 225, 226, 226, 226, 228, 235, 236, 238, 239, 241, 242, 244, 252, 252, 253, 254, 257, 258, 261, 261, 263, 267, 268, 270, 277]}, "(ζ, ζ, 0)": {"ζ = 0": [0, 0, 0, 53, 53, 72, 72, 90, 93, 93, 95, 96, 96, 99, 99, 99, 106, 110, 110, 110, 112, 118, 124, 125, 125, 136, 136, 143, 143, 143, 144, 144, 145, 145, 148, 148, 150, 150, 151, 168, 168, 174, 175, 175, 177, 189, 189, 190, 196, 196, 200, 202, 204, 204, 214, 215, 221, 221, 222, 222, 222, 226, 226, 228, 228, 228, 231, 231, 242, 242, 242, 243, 243, 247, 247, 261, 261, 263, 268, 274, 275, 275, 277, 283], "ζ = 1/3*": [64, 64, 69, 71, 71, 74, 75, 80, 87, 90, 91, 93, 96, 100, 102, 104, 105, 106, 114, 116, 121, 123, 126, 126, 128, 131, 136, 136, 140, 141, 143, 146, 146, 147, 148, 150, 150, 151, 152, 153, 159, 161, 165, 167, 181, 183, 187, 189, 192, 196, 199, 199, 200, 201, 205, 212, 216, 219, 224, 224, 225, 226, 229, 229, 235, 236, 238, 238, 244, 245, 247, 249, 251, 251, 254, 259, 259, 262, 263, 265, 266, 268, 269, 271], "ζ = 1/2": [53, 53, 63, 64, 73, 73, 73, 73, 90, 92, 92, 100, 100, 101, 101, 106, 112, 118, 118, 118, 121, 121, 124, 124, 126, 126, 127, 136, 136, 143, 143, 146, 146, 147, 147, 147, 148, 151, 151, 151, 167, 168, 168, 168, 176, 183, 185, 191, 193, 193, 197, 201, 201, 203, 207, 213, 214, 218, 222, 225, 226, 226, 226, 228, 235, 236, 238, 239, 241, 242, 244, 252, 252, 253, 254, 257, 258, 261, 261, 263, 267, 268, 270, 277]}, "(0, 0, ζ)": {"ζ = 0": [0, 0, 0, 53, 53, 72, 72, 90, 93, 93, 95, 96, 96, 99, 99, 99, 106, 110, 110, 110, 112, 118, 124, 125, 125, 136, 136, 143, 143, 143, 144, 144, 145, 145, 148, 148, 150, 150, 151, 168, 168, 174, 175, 175, 177, 189, 189, 190, 196, 196, 200, 202, 204, 204, 214, 215, 221, 221, 222, 222, 222, 226, 226, 228, 228, 228, 231, 231, 242, 242, 242, 243, 243, 247, 247, 261, 261, 263, 268, 274, 275, 275, 277, 283], "ζ = 3/4*": [16, 16, 32, 45, 45, 79, 79, 91, 92, 93, 93, 95, 95, 97, 98, 98, 98, 104, 110, 110, 110, 113, 121, 121, 138, 138, 142, 142, 144, 144, 145, 145, 146, 146, 148, 148, 150, 150, 150, 169, 169, 171, 174, 174, 179, 188, 189, 189, 196, 196, 199, 201, 205, 205, 214, 215, 218, 218, 222, 223, 223, 226, 226, 226, 229, 229, 231, 232, 239, 239, 243, 243, 244, 247, 247, 260, 263, 263, 269, 273, 273, 273, 277, 282], "ζ = 3/2": [31, 31, 31, 31, 63, 63, 88, 88, 89, 89, 94, 94, 94, 95, 96, 96, 99, 100, 111, 113, 114, 114, 115, 115, 140, 140, 141, 141, 146, 146, 146, 146, 146, 148, 148, 149, 150, 150, 161, 161, 171, 171, 172, 172, 182, 185, 189, 189, 195, 195, 199, 201, 206, 206, 213, 216, 216, 216, 222, 224, 224, 224, 225, 225, 231, 231, 231, 232, 237, 237, 244, 244, 246, 246, 246, 257, 266, 266, 270, 272, 272, 272, 278, 281]}}, "density_of_states": {"bin_width_cm-1": 20, "percent_of_modes": [0, 1, 2, 4, 9, 9, 7, 15, 6, 8, 8, 12, 9, 9, 0]}, "mean_frequency_cm-1": 171, "mean_frequency_by_element_cm-1": {"Cu": 141, "Zn": 148, "Cr": 211, "Se": 158}, "debye_temperature_of_the_mean_frequency_K": 329, "widest_gap_cm-1": 0, "zero_point_energy_meV_per_atom": 31.9, "vibrational_free_energy_meV_per_atom": {"50 K": 31, "100 K": 28, "200 K": 10, "298 K": -19, "600 K": -150, "1000 K": -384}, "vibrational_entropy_J_per_K_mol_atoms": {"50 K": 2.9, "100 K": 10.5, "200 K": 23.6, "298 K": 32.7, "600 K": 49.5, "1000 K": 62.1}, "isochoric_heat_capacity_J_per_K_mol_atoms": {"50 K": 6.5, "100 K": 15.4, "200 K": 21.7, "298 K": 23.4, "600 K": 24.5, "1000 K": 24.8}, "isochoric_specific_heat_at_298_K_J_per_g_K": 0.339, "mean_on_site_force_constant_N_per_m": {"Cu": 84, "Zn": 98, "Cr": 150, "Se": 132}, "rms_displacement_along_one_axis_at_298_K_Å": {"Cu": 0.099, "Zn": 0.098, "Cr": 0.086, "Se": 0.086}, "rms_displacement_along_one_axis_at_0_K_Å": {"Cu": 0.047, "Zn": 0.046, "Cr": 0.043, "Se": 0.04}, "rms_displacement_by_axis_at_298_K_Å": {"Cu": {"c": 0.099, "perpendicular to c": 0.099}, "Zn": {"c": 0.099, "perpendicular to c": 0.098}, "Cr": {"c": 0.086, "perpendicular to c": 0.086}, "Se": {"c": 0.086, "perpendicular to c": 0.086}}}, "ground_state": {"method": "r²SCAN", "program": "dft", "energy_above_hull_meV_per_atom": 3, "magnetic_order": "ferromagnetic"}, "notes_on_the_results": {"notes": ["The zone's boundary is listed only where a wave doubles the cell. The softest mode there has 66% of its kinetic energy on Se and 21% on Cr, and moves the atoms mostly perpendicular to c.", "The spectrum has no gap wider than 6 cm⁻¹.", "The forces are those of its calculated ferromagnetic order at 0 K.", "The remaining notes are on the crystal's structure and ground state.", "The ground state's Fermi level lies about 0.5 eV below a gap of about 0.5 eV, with 3 holes between them for every 28 atoms."]}, "run_times": {"this_property": ["r²SCAN single point, 190 runs (spin-polarised): from 83 s (28 atoms, 128 k-points) to 21 min (56 atoms, 64 k-points) on 16 vCPUs, summing to 29 h.", "phonopy, phonon spectrum and thermal properties from given force constants (28 atoms): 3 s on 4 vCPUs (Intel Xeon).", "phonopy, phonon density of states from given force constants (28 atoms): 2 s on 4 vCPUs (Intel Xeon).", "phonopy, phonon dispersion from given force constants (28 atoms): 1 s on 4 vCPUs (Intel Xeon).", "Together these used 463 vCPU-hours."]}}